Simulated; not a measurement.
{"material": "amorphous SiO₂/largely crystalline HfO₂ with an oxide layer of 50% In and 50% Nd", "family": "dipole layers between amorphous silica and largely crystalline hafnia", "design": {"dopant": "Nd", "codopant": "In", "share": 50}, "added_cations_1e14_per_cm2": {"In": 3.63, "Nd": 3.63}, "method": "Learned potentials made this structure. NEP89 quenched the two films, and PET-MAD relaxed them, and then, with every mass set to 25 u, melted the middle of the stack at 5000 K, held it at 3200 K for 4.5 ps, cooled it to 1400 K in 9 ps and then to 100 K, and relaxed it. r²SCAN in our DFT code at 500 eV (PAW, Γ point, dipole correction) then relaxed it for up to 12 steps, towards 0.12 eV/Å. Atoms tagged 0 stayed where the potentials put them, and those tagged 2 moved as one body. The undoped stacks' and crystalline oxides' values were calculated beforehand in our DFT code, with the same PAW files. A threshold shift is the vacuum step of a blank, which is the same stack with a layer of HfO₂, less this stack's. The learned potential is poor for open 4f shells, so it melted La in place of Nd, and only the DFT relaxation tells the two apart. There Nd is trivalent, with its 4f electrons held in the core, so their levels are left out of the gap.", "check_against_measurements": "This method missed its check: for six elements, differences between mean shifts were 0.32 V off, where 0.25 was allowed and predicting no change gives 0.44. That supports a large change's direction, and not its size. The other quantities are unchecked. No measured shift was compared for In. No measured shift was compared for Nd.", "limits": "There is no silicon channel, gate metal or fixed charge, and the layer was put at the interface by hand. The potentials have no explicit long-range electrostatics. PET-MAD's energies favour large dipoles more than r²SCAN's do, so it probably exaggerates differences between layers. The slab's free faces can set its gap. The melt's height is fixed by an assumed volume for each oxide, which the added thickness mostly repeats.", "note": "This is one small glass. Its step scatters from glass to glass by 0.6 to 1.2 V, depending on the layer, so only the mean of many is a prediction. A state's shares are as our DFT code divides it among the atoms, and another division would give other shares.", "caution": "Some of these results are doubtful; see the notes after them.", "zero_of_the_shifts": "The blank only adds HfO₂ to HfO₂, which should shift nothing, yet its vacuum step lies 0.26 ± 0.05 V from that of the stack with no layer, for an unknown cause. So the zero of these shifts is unsure by about that much, and those from the blank were mostly more negative than the measured ones.", "threshold_shift_of_all_cells_V": {"mean": -0.443, "standard_error": 0.072, "cells": 127, "mean_from_the_stack_with_no_layer": -0.181}, "r2SCAN": {"vacuum_step_hafnia_less_silica_eV": -0.656, "slab_gap_eV": 2.976, "highest_filled_state_shares": {"O": 0.96, "Si": 0.0, "Hf": 0.03, "In": 0.0, "Nd": 0.01}, "lowest_empty_state_shares": {"O": 0.57, "Si": 0.01, "Hf": 0.09, "In": 0.32, "Nd": 0.01}, "threshold_shift_V": -1.729, "largest_force_left_eV_per_angstrom": 0.484, "dopants": {"In": {"effective_coordination_number": 4.77, "oxygen_bond_angstrom": 2.108, "share_of_its_oxygens_on_Si": 0.06, "share_of_its_oxygens_on_Hf": 0.94}, "Nd": {"effective_coordination_number": 4.67, "oxygen_bond_angstrom": 2.339, "share_of_its_oxygens_on_Si": 0.5, "share_of_its_oxygens_on_Hf": 0.61}}, "Si_O_Si_bridges": 40, "oxygens_on_one_Si": 16, "O_O_bonds": 0}, "structure_from_the_learned_potentials": {"cell_angstrom": [10.5, 10.5, 29.0], "elements": "O Si Si Si O O O Si O O O Si Si O Si O Si Si Si O Si O O Si O O O Si Si O O O O O Si O O Si O O Si O O O O Si O O Si O O O O Si O Si O O O Si Si O O Si O O O O O O O O Hf O O Hf O O O O Hf O O Hf Hf O Hf O O O Hf O Hf O O O O O Hf O Hf O O O Hf O O Hf O O Hf Hf O O Hf O O O O Hf Hf O O O O Hf O Hf O O Hf O O O Hf O O O Hf O Hf O O Hf In O Nd O In In O O O O O Nd Nd O O Nd O In O O", "tags": "11100011111001000110111001011001110001011000001100101011000001110010000121212211121221122211111221212111221211112122221122111122221211222222112111111111111111111111", "positions_angstrom": [[3.573, 0.66, 13.526], [3.583, 0.95, 11.949], [6.449, 7.292, 9.036], [1.159, 3.825, 5.809], [6.919, 7.622, 5.825], [6.469, 1.469, 6.046], [10.21, 4.252, 9.766], [0.678, 1.513, 11.669], [9.323, 9.068, 11.887], [3.99, 9.223, 17.888], [8.326, 5.17, 13.095], [8.874, 3.632, 6.134], [10.361, 4.846, 8.31], [1.393, 0.598, 15.128], [3.841, 4.795, 5.613], [1.033, 4.197, 7.396], [7.846, 0.888, 6.723], [7.086, 1.072, 9.735], [4.62, 9.72, 9.767], [4.77, 3.497, 5.214], [5.316, 3.205, 10.802], [7.898, 0.653, 11.077], [7.206, 3.625, 18.148], [8.081, 8.376, 6.708], [1.217, 0.791, 8.046], [8.736, 0.552, 13.681], [1.856, 8.238, 7.226], [4.573, 5.058, 12.952], [0.627, 10.391, 9.286], [8.982, 2.022, 6.428], [10.392, 9.069, 8.678], [4.23, 3.757, 9.743], [5.397, 8.302, 9.856], [5.639, 4.437, 11.794], [2.26, 1.358, 6.943], [3.602, 4.779, 7.212], [3.718, 9.927, 8.436], [8.208, 10.216, 12.41], [2.317, 4.683, 5.02], [6.75, 2.684, 10.102], [2.935, 0.281, 15.017], [7.567, 8.204, 8.268], [1.594, 2.268, 5.794], [10.159, 4.002, 5.183], [4.715, 6.122, 5.291], [6.066, 3.047, 6.097], [2.271, 1.722, 11.405], [5.659, 0.421, 9.607], [0.318, 7.854, 7.702], [0.245, 6.421, 8.476], [1.306, 9.488, 10.517], [8.157, 9.908, 6.167], [0.628, 0.189, 12.656], [4.162, 3.597, 8.154], [10.458, 1.069, 10.223], [9.201, 5.477, 14.439], [7.372, 3.883, 5.572], [3.384, 2.216, 7.755], [7.768, 0.681, 8.309], [3.17, 9.232, 7.06], [5.41, 7.195, 6.301], [4.816, 1.962, 11.677], [7.106, 6.381, 10.167], [0.492, 9.244, 11.918], [5.585, 6.609, 7.816], [2.811, 0.039, 6.166], [3.86, 10.051, 11.157], [9.612, 7.793, 6.581], [8.996, 4.578, 7.457], [4.389, 8.449, 6.369], [5.712, 3.369, 7.669], [3.482, 9.279, 15.222], [4.202, 10.5, 23.551], [4.309, 3.816, 13.948], [5.674, 0.001, 22.166], [0.842, 8.891, 18.396], [2.91, 8.758, 23.923], [8.194, 6.999, 21.972], [5.344, 6.344, 13.509], [4.619, 8.564, 20.22], [9.966, 0.147, 15.299], [8.198, 3.5, 21.973], [4.75, 6.704, 18.271], [4.202, 3.501, 23.554], [6.786, 5.253, 22.458], [1.148, 8.083, 12.774], [1.87, 6.439, 13.592], [5.669, 7.002, 22.164], [0.103, 1.75, 23.974], [0.103, 8.752, 23.976], [5.461, 4.706, 18.686], [7.264, 8.687, 20.282], [4.746, 3.011, 15.643], [2.167, 7.15, 18.029], [4.15, 5.208, 20.144], [2.949, 0.002, 21.965], [5.35, 8.749, 23.979], [1.785, 8.638, 20.209], [9.454, 3.5, 23.554], [8.706, 6.997, 14.859], [1.536, 5.255, 22.452], [1.863, 1.86, 20.287], [6.876, 9.429, 12.886], [6.9, 5.174, 20.254], [1.539, 1.752, 22.451], [0.418, 7.004, 22.161], [8.17, 9.704, 15.938], [6.789, 1.751, 22.459], [1.518, 3.661, 18.17], [9.306, 1.854, 19.377], [5.899, 8.503, 18.584], [8.191, 3.442, 19.902], [5.674, 3.502, 22.167], [6.972, 1.781, 20.407], [1.538, 8.753, 22.449], [0.423, 0.002, 22.16], [0.101, 5.252, 23.976], [5.348, 5.252, 23.98], [2.758, 6.571, 15.264], [2.779, 3.655, 19.889], [9.452, 7.001, 23.554], [8.2, 10.495, 21.973], [5.772, 8.208, 16.293], [9.618, 9.653, 18.997], [4.922, 4.532, 16.767], [8.039, 0.096, 19.771], [2.947, 3.503, 21.97], [9.457, 10.498, 23.553], [8.161, 5.253, 23.927], [8.163, 1.753, 23.928], [8.745, 7.943, 16.612], [2.907, 5.257, 23.923], [0.249, 5.459, 13.976], [1.706, 5.428, 20.298], [6.788, 8.751, 22.457], [2.942, 7.01, 21.968], [0.422, 3.503, 22.161], [2.91, 1.754, 23.922], [4.199, 7.003, 23.552], [5.351, 1.751, 23.98], [3.293, 7.087, 19.868], [4.376, 2.939, 18.968], [8.161, 8.75, 23.93], [3.81, 7.691, 16.555], [8.099, 2.918, 16.45], [10.395, 2.719, 12.303], [6.026, 10.136, 15.185], [9.004, 4.549, 15.723], [8.427, 6.791, 19.833], [0.561, 1.798, 18.357], [0.06, 8.958, 16.337], [9.498, 4.941, 19.592], [9.712, 1.635, 16.569], [3.123, 5.503, 12.387], [6.492, 2.117, 15.477], [7.086, 7.099, 12.408], [3.649, 0.241, 19.607], [7.453, 7.246, 18.026], [1.717, 0.161, 18.107], [8.756, 3.78, 11.287], [6.626, 10.37, 18.356], [0.658, 5.512, 18.437], [9.991, 7.183, 18.188], [3.815, 1.274, 15.98]]}, "structure_after_r2SCAN": {"cell_angstrom": [10.5, 10.5, 29.0], "elements": "O Si Si Si O O O Si O O O Si Si O Si O Si Si Si O Si O O Si O O O Si Si O O O O O Si O O Si O O Si O O O O Si O O Si O O O O Si O Si O O O Si Si O O Si O O O O O O O O Hf O O Hf O O O O Hf O O Hf Hf O Hf O O O Hf O Hf O O O O O Hf O Hf O O O Hf O O Hf O O Hf Hf O O Hf O O O O Hf Hf O O O O Hf O Hf O O Hf O O O Hf O O O Hf O Hf O O Hf In O Nd O In In O O O O O Nd Nd O O Nd O In O O", "tags": "11100011111001000110111001011001110001011000001100101011000001110010000121212211121221122211111221212111221211112122221122111122221211222222112111111111111111111111", "positions_angstrom": [[3.959, 0.654, 13.513], [3.768, 0.935, 11.958], [6.45, 7.291, 9.039], [1.159, 3.825, 5.809], [6.919, 7.622, 5.825], [6.469, 1.469, 6.046], [10.212, 4.221, 9.757], [0.823, 1.418, 11.754], [9.462, 9.024, 11.757], [4.219, 9.17, 17.635], [8.528, 5.078, 12.954], [8.874, 3.632, 6.134], [10.361, 4.846, 8.31], [1.732, 0.803, 14.985], [3.841, 4.795, 5.613], [1.033, 4.197, 7.396], [7.846, 0.888, 6.723], [7.077, 1.07, 9.702], [4.646, 9.725, 9.743], [4.77, 3.497, 5.214], [5.436, 3.235, 10.769], [7.936, 0.586, 10.973], [7.516, 3.712, 17.851], [8.081, 8.376, 6.708], [1.217, 0.791, 8.046], [8.817, 0.592, 13.444], [1.856, 8.238, 7.226], [4.789, 4.913, 13.056], [0.659, 10.382, 9.282], [8.982, 2.022, 6.428], [10.392, 9.069, 8.678], [4.315, 3.791, 9.741], [5.4, 8.313, 9.81], [5.849, 4.354, 11.847], [2.26, 1.358, 6.943], [3.602, 4.779, 7.212], [3.718, 9.927, 8.436], [8.312, 10.136, 12.262], [2.317, 4.683, 5.02], [6.864, 2.694, 10.062], [3.242, 0.322, 14.983], [7.567, 8.204, 8.268], [1.594, 2.268, 5.794], [10.159, 4.002, 5.183], [4.715, 6.122, 5.291], [6.066, 3.047, 6.097], [2.395, 1.652, 11.501], [5.641, 0.46, 9.534], [0.318, 7.854, 7.702], [0.245, 6.421, 8.476], [1.43, 9.491, 10.445], [8.157, 9.908, 6.167], [0.768, 0.031, 12.705], [4.162, 3.597, 8.154], [10.558, 1.034, 10.31], [9.453, 5.519, 14.23], [7.372, 3.883, 5.572], [3.384, 2.216, 7.755], [7.768, 0.681, 8.309], [3.17, 9.232, 7.06], [5.41, 7.195, 6.301], [4.949, 1.957, 11.585], [7.104, 6.408, 10.184], [0.625, 9.138, 11.824], [5.585, 6.609, 7.816], [2.811, 0.039, 6.166], [3.948, 10.027, 11.164], [9.612, 7.793, 6.581], [8.996, 4.578, 7.457], [4.389, 8.449, 6.369], [5.712, 3.369, 7.669], [3.58, 9.245, 15.063], [4.567, 10.646, 23.169], [4.527, 3.696, 14.08], [6.039, 0.148, 21.784], [1.18, 8.986, 17.98], [3.274, 8.904, 23.541], [8.56, 7.146, 21.59], [5.518, 6.242, 13.572], [4.991, 8.726, 19.932], [10.296, 0.238, 14.924], [8.563, 3.647, 21.591], [5.122, 6.867, 18.009], [4.567, 3.647, 23.172], [7.151, 5.4, 22.075], [1.303, 7.917, 12.543], [2.11, 6.332, 13.411], [6.034, 7.148, 21.782], [0.468, 1.897, 23.592], [0.468, 8.898, 23.594], [5.899, 4.977, 18.305], [7.632, 8.845, 19.905], [5.025, 3.1, 15.888], [2.492, 7.201, 17.685], [4.533, 5.299, 19.777], [3.314, 0.148, 21.583], [5.715, 8.896, 23.597], [2.164, 8.81, 19.813], [9.819, 3.647, 23.172], [8.97, 7.086, 14.467], [1.901, 5.402, 22.07], [2.273, 2.014, 19.875], [7.028, 9.314, 12.788], [7.301, 5.341, 19.898], [1.904, 1.899, 22.068], [0.783, 7.15, 21.779], [8.5, 9.821, 15.661], [7.154, 1.897, 22.077], [1.874, 3.782, 17.745], [9.676, 1.986, 18.969], [6.235, 8.662, 18.25], [8.577, 3.568, 19.541], [6.039, 3.648, 21.785], [7.338, 1.922, 20.03], [1.903, 8.9, 22.067], [0.788, 0.149, 21.778], [0.466, 5.399, 23.594], [5.712, 5.398, 23.598], [2.967, 6.495, 15.076], [3.156, 3.812, 19.45], [9.817, 7.148, 23.171], [8.565, 10.641, 21.591], [6.092, 8.379, 16.007], [9.982, 9.781, 18.616], [5.549, 4.943, 16.345], [8.393, 0.241, 19.386], [3.312, 3.65, 21.588], [9.822, 10.645, 23.171], [8.526, 5.4, 23.545], [8.528, 1.9, 23.546], [9.032, 8.036, 16.248], [3.272, 5.403, 23.541], [0.484, 5.373, 13.785], [2.064, 5.524, 19.897], [7.153, 8.898, 22.075], [3.308, 7.157, 21.585], [0.787, 3.65, 21.779], [3.276, 1.9, 23.54], [4.564, 7.149, 23.17], [5.716, 1.897, 23.597], [3.662, 7.247, 19.506], [4.65, 3.222, 18.16], [8.526, 8.897, 23.548], [4.168, 7.677, 16.208], [8.427, 3.018, 16.163], [10.55, 2.604, 12.43], [6.352, 10.35, 14.98], [9.237, 4.78, 15.632], [8.814, 6.931, 19.466], [0.925, 1.92, 17.918], [0.37, 9.042, 15.934], [9.872, 5.067, 19.194], [10.041, 1.75, 16.175], [3.376, 5.28, 12.346], [6.721, 2.196, 15.412], [7.219, 6.986, 12.414], [3.846, 0.229, 19.26], [7.768, 7.35, 17.692], [2.041, 0.255, 17.724], [8.896, 3.546, 11.328], [6.943, 10.526, 17.981], [0.999, 5.625, 18.012], [10.316, 7.314, 17.8], [4.23, 1.178, 15.957]]}, "notes_on_the_results": {"known_limit": "Where our DFT code holds a lanthanide's 4f shell in the core, it uses pslibrary's PAW files with an added f projector. That projector was set by agreement with VASP, so a repeat in VASP isn't wholly independent. "}, "run_times": ["melt and quench of 2 cells with the learned potential PET-MAD, 64 runs (164 atoms): 2,757 to 4,960 s each on 4 vCPUs (AMD EPYC, Intel Xeon).", "r²SCAN relaxation in our DFT code, 127 runs (164 atoms): 118 to 1,465 s each on 16 vCPUs (AMD EPYC, Intel Xeon).", "HSE06 single point in our DFT code, 4 runs (164 atoms): 840 to 1,235 s each on 16 vCPUs (Intel Xeon)."]}